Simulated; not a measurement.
{"formula": "Co3Si", "space_group": "P6_3/mmc", "property": "Bader charges", "method": {"name": "r²SCAN, with Bader's analysis of the density", "program": "our DFT code", "known_error": "In our tests on over 100 crystals, our DFT code's and VASP's mean charges of an element differed by 0.01 e in the median, and by about 0.3 e at most, in perchlorates, where our DFT code's match a calculation with all the electrons."}, "notes": ["A Bader charge is not an oxidation state: in a salt it's usually smaller, and in an alloy it also counts how the atoms share the space.", "Our own script averages the atoms' charges, and gives any maximum of the density on a bond between two like atoms of a non-metal or metalloid to those atoms.", "Electrons between the atoms, as in an electride, count as an atom's unless the density has a maximum there.", "The remaining notes are on the crystal's structure and ground state.", "A real form can lie above another if it is made at high pressure or temperature. DFT can also misrank two forms, as r²SCAN puts rutile above anatase, and hcp Co above bcc.", "r²SCAN puts the magnetic metals Cr, Fe and Co too low in energy beside many of their compounds, so one that has been made can seem unstable, most of all where that element is among its competing phases.", "r²SCAN can give a metal moments that are too large, or that the real one lacks, and can choose the wrong order."], "values": {"mean_charges_e": {"Co": -0.06, "Si": 0.19}, "mean_basin_volumes_Å3": {"Co": 10.4, "Si": 11.2}}, "structure": {"cell": {"a": 4.91, "c": 4.058}, "sites": [["Co", "6h", 0.8311, 0.6622, 0.25], ["Si", "2c", "1/3", "2/3", 0.25]], "relaxed_in": "r²SCAN", "starting_structure": "a calculated one from the Materials Project"}, "ground_state": {"method": "r²SCAN", "program": "our DFT code", "energy_above_hull_meV_per_atom": 96, "magnetic_order": "ferromagnetic"}, "notes_on_the_results": {"notes": ["The remaining notes are on the crystal's structure and ground state.", "The crystal lies 96 meV per atom above another structure of this formula, one built by analogy with a form of Fe₃Si, in space group Fm-3m."]}, "run_times": {"this_property": ["Our DFT code, r²SCAN single point with Bader charges (8 atoms, 1,200 k-points, spin-polarised): 62 s on 4 vCPUs (Intel Xeon)."]}}